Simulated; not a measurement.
{"formula": "SrCa4Al5Sn", "space_group": "P-6m2", "property": "relaxed structure and formation energy", "method": {"name": "r²SCAN", "program": "dft", "known_error": "On alloys and other crystals with few anions or none in our tests, it missed measured formation enthalpies by 0.05 eV per atom and volumes by 1.5% on average. Its competing phases and elements may have used any of our builds. Put on one zero, their energies agreed within 0.13 meV per atom in nine of ten, but about one magnetic run in fifty ended in another state."}, "notes": ["A learned potential took the relaxation's first steps, and DFT finished it. No distortion of lower symmetry was looked for, except any that an order of spins or orbitals brings, so the crystal may be unstable against one.", "The values with spin–orbit coupling rest on a further run, with no atom moved. All the others leave it out.", "The hull is built from a list of measured and predicted phases of these elements, in the same method. Most of those were relaxed by a learned potential and then loosely by DFT, which in a few left the potential's cell as it was.", "The states at the Fermi level are averaged over about 0.1 eV.", "A label such as Ca1 counts that element's sites, in the structure's order.", "The formation energy is relative to fcc Sr (ferromagnetic in r²SCAN, unlike the real metal; the moments lower that metal by about 8 meV per Sr atom), fcc Ca, fcc Al and grey Sn.", "Our list of phases has no other structure of this formula, so none was compared.", "r²SCAN puts grey tin, the reference for Sn, about 0.1 eV per atom too far below white tin, the metal (against the real difference in Mehl et al., arXiv:2010.07168). So a metal's formation energy can be about 0.1 eV too high for each Sn atom, as our fit to measured intermetallics also finds, with a wide scatter. That changes its energy above the hull only where elemental Sn is a competing phase."], "structure": {"cell": {"a": 5.617, "c": 10.535}, "sites": [["Sr", "1a", 0, 0, 0], ["Ca", "2h", "1/3", "2/3", 0.3275], ["Ca", "2i", "2/3", "1/3", 0.1949], ["Al", "2g", 0, 0, 0.3011], ["Al", "3k", 0.8287, 0.1713, 0.5], ["Sn", "1c", "1/3", "2/3", 0]], "relaxed_in": "r²SCAN", "before_relaxation": {"source": "a calculated one from the Open Quantum Materials Database", "space_group": "P-6m2", "cell": {"a": 5.624, "c": 10.549}, "sites": [["Sr", "1a", 0, 0, 0], ["Ca", "2h", "1/3", "2/3", 0.3272], ["Ca", "2i", "2/3", "1/3", 0.1947], ["Al", "2g", 0, 0, 0.2994], ["Al", "3k", 0.8284, 0.1716, 0.5], ["Sn", "1c", "1/3", "2/3", 0]]}}, "values": {"formation_energy_eV_per_atom": -0.412, "energy_above_hull_meV_per_atom": 59, "cohesive_energy_eV_per_atom": 3.26, "band_gap_eV": 0.0, "states_at_fermi_level_per_eV_per_atom": 0.37, "unenhanced_sommerfeld_coefficient_mJ_per_K2_per_mol_of_atoms": 0.87, "density_g_per_cm3": 2.89, "volume_Å3_per_atom": 26.17, "magnetic_order": "none", "formation_energy_with_spin_orbit_eV_per_atom": -0.413, "band_gap_with_spin_orbit_eV": 0.0, "states_at_fermi_level_with_spin_orbit_per_eV_per_atom": 0.37, "dimensions_of_bonding": 3, "is_polar": false, "nearest_neighbours_Å": {"Al–Al": 2.68, "Sr–Al": 3.17, "Sr–Sn": 3.24, "Ca–Al": 3.25}, "neighbours": {"Sr": "2 Al at 3.17 Å, 3 Sn at 3.24 Å and 6 Ca at 3.84 Å", "Ca1": "9 Al (3 at 3.25 and 6 at 3.35 Å), 1 Sn at 3.45 Å and 4 Ca (3 at 3.53 and 1 at 3.64 Å)", "Ca2": "6 Al (3 at 3.43 and 3 at 3.58 Å), 4 Ca (3 at 3.53 and 1 at 4.11 Å), 3 Sn at 3.84 Å and 3 Sr at 3.84 Å", "Al1": "3 Al at 2.68 Å, 1 Sr at 3.17 Å and 6 Ca (3 at 3.25 and 3 at 3.43 Å)", "Al2": "6 Al (2 at 2.68, 2 at 2.73 and 2 at 2.89 Å) and 6 Ca (4 at 3.35 and 2 at 3.58 Å) [icosahedron]", "Sn": "3 Sr at 3.24 Å and 8 Ca (2 at 3.45 and 6 at 3.84 Å)"}, "lowest_mixture_of_other_formulas": [{"formula": "CaAl2", "space_group": "Fd-3m", "share_of_atoms": 0.455, "formation_energy_eV_per_atom": -0.363, "structure_is_from": "the Materials Project"}, {"formula": "Ca4Al5", "space_group": "P6_3/mmc", "share_of_atoms": 0.273, "formation_energy_eV_per_atom": -0.315, "structure_is_by_analogy": true}, {"formula": "SrCaSn", "space_group": "Pnma", "share_of_atoms": 0.273, "formation_energy_eV_per_atom": -0.808, "structure_is_from": "the Materials Project"}], "energy_above_that_mixture_meV_per_atom": 59}, "notes_on_the_results": {"notes": ["No moments survive from a start with parallel spins."]}, "run_times": {"relaxation_and_ground_state": ["The learned potential PET-MAD, first guess at the structure, which DFT may not use (11 atoms): 17 s on 4 vCPUs (AMD EPYC).", "r²SCAN single point, 4 runs (11 atoms): from 12 s (48 k-points, spin-polarised) to 33 s (196 k-points, spin-polarised, light settings) on 4 vCPUs (AMD EPYC), summing to 93 s.", "r²SCAN relaxation, 2 runs (11 atoms): 13 s (196 k-points, 5 steps) and 13 s (405 k-points, 4 steps) on 16 vCPUs (AMD EPYC).", "r²SCAN single point with band energies (11 atoms, 196 k-points, bands at 90 k-points): 13 s on 16 vCPUs (AMD EPYC).", "r²SCAN single point with density of states (11 atoms, 75 k-points, 600-point k-mesh for the density of states): 22 s on 4 vCPUs (AMD EPYC).", "r²SCAN+SOC single point with density of states (11 atoms, 75 k-points, 600-point k-mesh for the density of states): 19 s on 16 vCPUs (AMD EPYC).", "Together these used 24 vCPU-minutes."]}}